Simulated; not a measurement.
{"formula": "TaRu3Si2", "space_group": "P4/mmm", "property": "optical response and colour of a metal", "method": {"name": "r²SCAN", "program": "dft", "known_error": "In our tests on 21 metals, its reflectance near 633 nm missed the measured one by 4 percentage points in the median, but by 19 to 28 in copper, TiN and AuAl₂, and in an earlier test by 38 in VN."}, "notes": ["The spectrum is that of independent particles, without local fields or spin–orbit coupling. The free electrons' damping isn't calculated, but taken as 0.1 eV. The transitions between bands are smeared by 0.1 eV, and their lifetimes, which would smooth peaks and dips, are left out.", "A reflectance is a flat surface's at normal incidence, and the colour is that of its mirror reflection in daylight. They and ε are means over polarisations. The film is free-standing and has that mean ε, and the sunlight is AM1.5G. The sphere is far smaller than the wavelength, and a value for a range is a mean over photon energy.", "The lowest plasmon is taken as the first energy at which ε₁ rises through zero with an ε₂ under 2, or under 5 if that zero is sharp."], "values": {"unscreened_plasma_energy_of_free_electrons_eV": 5.72, "least_unscreened_plasma_energy_over_polarisations_eV": 3.05, "polarisation_of_plasmon_and_onset": "across c", "lowest_plasmon_eV": null, "interband_onset_eV": null, "reflectance_percent": {"450 nm": 45, "550 nm": 47, "633 nm": 42, "650 nm": 40}, "permittivity_at_633_nm": {"ε1": 12, "ε2": 13}, "interband_ε2": {"0.5 eV": 16, "0.75 eV": 15, "1 eV": 26, "1.25 eV": 13, "1.5 eV": 9.0, "2 eV": 14, "3 eV": 16, "5 eV": 11}, "colour_CIELAB": {"L*": 74, "a*": -4, "b*": 1, "C*": 4}, "sunlight_absorbed_by_an_opaque_piece_percent": 45, "daylight_through_a_10_nm_film_percent": 25, "width_of_hyperbolic_range_eV": 0.27, "absorption_of_a_small_sphere_in_water_um2_per_um3": {"400 to 700 nm": 10, "700 to 1350 nm": 8.7}, "mean_interband_ε2_from_800_to_2500_nm": 16}, "structure": {"cell": {"a": 2.918, "c": 9.458}, "sites": [["Ta", "1a", 0, 0, 0], ["Ru", "1d", 0.5, 0.5, 0.5], ["Ru", "2h", 0.5, 0.5, 0.1968], ["Si", "2g", 0, 0, 0.3418]], "relaxed_in": "r²SCAN", "starting_structure": "a calculated one from the Alexandria database"}, "ground_state": {"method": "r²SCAN", "program": "dft", "energy_above_hull_meV_per_atom": 36, "magnetic_order": "none"}, "notes_on_the_results": {"notes": ["The free electrons' plasma energy is 5.72 eV (6.7 across c and 3.0 along c). The plasmon is given for light polarised across c, where the crystal conducts best. That polarisation's ε₁ first rises through zero at 1.55 eV, but with an ε₂ of 6.9 that is too damped to count as a plasmon. That polarisation has no plasmon up to 24 eV.", "Up to 8 eV, the mean ε₂ of the transitions between bands has local peaks of 29 at 1.0 eV and 20 at 4.0 eV. For light polarised across c, the ε₂ of the transitions between bands is already over 1 at 0.3 eV, the lowest energy that is looked at, so no onset is given.", "At 633 nm, depending on the polarisation, it reflects 40% across c and 45% along c, a contrast of 6 points by the unrounded values.", "Between 0.5 and 5 eV, a small sphere of it in water absorbs with its most prominent peak at 1.48 eV, where its cross-section for each volume is 17 μm² per μm³ and ε is −2.8 + 7.1i for the polarisation that absorbs most. By 5 eV that cross-section has risen further, to 46. The sphere's plasmon needs ε₁ near −3.5 and a small ε₂.", "From 0.56 eV to 0.83 eV the crystal is hyperbolic: ε₁ is negative for one polarisation and positive for another, and in both larger in size than ε₂. The loss matters least at 0.68 eV, where ε is −87 + 24i across c and 37 + 20i along c. Its lower end is set by the positive ε₁, and just beyond it ε is 16 + 17i along c. Its upper end is set by the positive ε₁, and just beyond it ε is 53 + 55i along c."]}, "run_times": {"this_property": ["r²SCAN single point with independent-particle optics (6 atoms, 726 k-points, 46 empty bands, k·p interpolation between the k-points): 6.1 min on 4 vCPUs (AMD EPYC)."]}}